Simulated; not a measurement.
{"material": "amorphous Si₈₇B₁₃ oxynitride with 28% N", "family": "silicate glasses and oxynitrides", "design": {"base": "Si", "second": "B", "second_percent": 13, "third": null, "third_percent": 0, "fourth": null, "fourth_percent": 0, "nitrogen": 28}, "nominal_atomic_percent": {"B": 4.82, "N": 17.62, "O": 45.31, "Si": 32.25}, "method": "One cell of this glass, which learned potentials quenched from the melt and DFT then relaxed. One cell's values scatter about the glass's. Springs kept the hot anions from pairing. So fast a quench leaves more disorder than a real glass has, and the composition may really crystallise or unmix. VASP then calculated the cells in r²SCAN+rVV10 at one k-point, without spin. A cell counts as relaxed if no force is over 0.15 eV/Å. A learned potential proposes how the ions follow a strain or a field, and directions in which it slides are pinned. That can leave one cell's modulus a fifth too high. The moduli are Voigt's averages, an upper bound. Neighbours are counted within 1.32 times the cation's usual distance to its three nearest anions, and their means are over the cations. The mean bond length averages each kind of bond's median. The formation energy is from the elements' crystals and molecules, whose runs had their own cutoff and k-meshes, with no correction. The electrons' responses are plain r²SCAN's. The spectrum is of independent electrons on a finer mesh, with the empty bands raised by HSE06's shift. Tauc's line is fitted where α is 30,000 to 200,000 per cm, and no gap is given where it ends well below the cells' lowest transitions. The index is at 633 nm, from ε∞ in a finite field, with that spectrum's dispersion.", "check_against_measurements": {"summary": "Against measurements on dense films and bulk glasses of oxides and oxynitrides, this method's mean error, and its root-mean-square error in a change, were: density 1% low and 5% (45 cases); Young's modulus 18% low and 21% (29 cases); index 1% high and 3% (34 cases); dielectric constant κ 3% low and 37% (76 cases); Tauc gap 13% low and 23% (31 cases, and 1 with no value). Over amorphous materials of all sorts, they were 1% high and 2% for 50 bond lengths, and 1% high and 13% for 53 coordination numbers. No formation energy or thermal conductivity was compared.", "properties": {"density": {"bar": "met", "least_change_taken_as_resolved": "12%"}, "Young's modulus": {"bar": "missed, with an error in a change of 21% (23% among films), against a bar of 11% and 64% for predicting no change", "least_change_taken_as_resolved": "26%"}, "refractive index": {"bar": "missed, with an error in a change of 4.1% among films, against a bar of 3.5% and 19% for predicting no change", "least_change_taken_as_resolved": "7%"}, "dielectric constant κ": {"bar": "missed, with an error in a change of 37% (45% among films), against a bar of 15% and 90% for predicting no change", "least_change_taken_as_resolved": "57%"}, "Tauc gap": {"bar": "missed, with an error in a change of 23%, against a bar of 9% and 39% for predicting no change", "least_change_taken_as_resolved": "26%"}, "mean bond length": {"bar": "missed, with an error in a change of 2.7% among films, against a bar of 2% and 22% for predicting no change", "least_change_taken_as_resolved": "4%"}, "mean coordination number": {"bar": "missed, with an error in a change of 13% (15% among films), against a bar of 10% and 69% for predicting no change", "least_change_taken_as_resolved": "17%"}}}, "caution": "Some of these results are doubtful; see the notes after them.", "atoms_in_the_cell": {"B": 5, "N": 17, "O": 44, "Si": 31}, "density_g_per_cm3": 2.507, "youngs_modulus_gpa": 102.479, "mean_coordination": 3.917, "mean_bond_length_angstrom": 1.639, "formation_energy_ev_per_atom": -2.31, "static_dielectric_constant": 4.895, "refractive_index": 1.631, "tauc_gap_ev": 5.576, "bulk_modulus_gpa": 57.605, "shear_modulus_gpa": 42.575, "electronic_dielectric_constant": 2.618, "hse06_gap_between_levels_at_gamma_ev": 5.336, "failures": [], "structure_from_the_learned_potential": {"cubic_cell_side_angstrom": 10.749, "positions_angstrom": {"B": [[2.749, 10.038, 3.59], [7.785, 5.322, 1.24], [5.074, 2.356, 9.665], [4.347, 6.708, 9.45], [2.671, 3.646, 5.466]], "N": [[6.837, 6.121, 1.769], [1.481, 0.327, 9.15], [6.51, 1.121, 7.176], [7.638, 2.673, 4.926], [3.024, 4.388, 4.234], [7.57, 1.455, 0.838], [9.495, 4.695, 9.352], [6.299, 10.58, 4.818], [5.241, 2.114, 4.842], [8.825, 7.28, 9.917], [0.352, 2.673, 7.939], [4.701, 2.61, 0.29], [6.451, 2.742, 9.469], [9.255, 5.445, 1.301], [2.129, 7.611, 1.879], [5.532, 7.556, 9.671], [8.222, 3.258, 7.891]], "O": [[6.911, 5.543, 8.852], [7.335, 9.83, 2.495], [5.825, 4.723, 4.428], [10.111, 2.008, 5.382], [8.42, 0.825, 9.035], [3.52, 9.377, 10.238], [9.516, 6.475, 3.864], [2.789, 5.145, 1.419], [3.283, 6.759, 10.298], [4.064, 0.265, 6.371], [7.686, 8.128, 7.968], [4.418, 6.475, 3.23], [5.231, 9.89, 8.438], [0.778, 0.328, 6.61], [3.438, 0.414, 3.823], [1.573, 10.079, 2.951], [10.348, 1.784, 10.509], [9.299, 3.967, 3.615], [1.013, 9.495, 0.455], [3.353, 8.83, 3.918], [6.141, 9.961, 0.141], [3.17, 4.111, 6.67], [2.807, 0.68, 0.773], [6.435, 7.919, 3.932], [4.221, 6.32, 5.799], [7.374, 4.203, 0.352], [0.746, 4.912, 2.851], [10.353, 8.514, 2.621], [2.027, 2.779, 10.234], [10.212, 7.171, 7.517], [4.164, 5.918, 8.345], [6.253, 3.123, 2.407], [1.572, 8.792, 7.472], [4.908, 8.205, 1.803], [4.351, 1.608, 8.752], [8.882, 10.214, 0.423], [10.039, 9.56, 8.392], [0.686, 6.295, 10.684], [9.801, 4.368, 6.253], [2.465, 2.786, 2.131], [0.386, 8.008, 5.203], [1.847, 2.569, 5.487], [1.835, 6.315, 6.872], [8.687, 8.985, 4.614]], "Si": [[6.242, 3.206, 4.006], [2.151, 6.411, 0.623], [0.819, 7.555, 6.716], [7.192, 9.359, 4.038], [9.908, 5.252, 2.863], [3.043, 2.28, 0.694], [7.429, 1.88, 8.336], [1.0, 8.921, 1.961], [5.977, 7.177, 2.566], [0.759, 10.127, 7.92], [9.206, 3.323, 5.088], [6.721, 1.389, 5.53], [6.431, 2.778, 0.794], [0.638, 1.917, 6.378], [0.865, 1.946, 9.443], [9.904, 8.018, 4.116], [7.156, 7.112, 9.178], [8.942, 0.985, 10.564], [7.703, 4.197, 9.292], [3.583, 7.833, 2.673], [9.266, 8.125, 8.456], [4.982, 0.524, 7.683], [2.238, 10.327, 10.499], [3.324, 5.701, 7.004], [7.375, 10.491, 1.053], [9.828, 5.947, 10.494], [9.802, 3.856, 7.858], [4.379, 5.401, 4.495], [2.219, 4.278, 2.686], [5.107, 9.211, 9.898], [4.65, 0.549, 4.86]]}}, "structure_relaxed_by_dft": {"cubic_cell_side_angstrom": 10.733, "positions_angstrom": {"B": [[2.721, 10.034, 3.586], [7.77, 5.324, 1.238], [5.058, 2.351, 9.657], [4.349, 6.694, 9.444], [2.684, 3.636, 5.453]], "N": [[6.799, 6.116, 1.729], [1.496, 0.328, 9.127], [6.497, 1.117, 7.168], [7.623, 2.679, 4.931], [3.027, 4.391, 4.226], [7.574, 1.444, 0.847], [9.491, 4.687, 9.343], [6.274, 10.565, 4.806], [5.231, 2.119, 4.83], [8.808, 7.267, 9.888], [0.362, 2.668, 7.921], [4.689, 2.611, 0.298], [6.441, 2.732, 9.466], [9.24, 5.456, 1.3], [2.116, 7.604, 1.877], [5.531, 7.543, 9.663], [8.219, 3.247, 7.885]], "O": [[6.905, 5.533, 8.832], [7.315, 9.792, 2.498], [5.831, 4.737, 4.409], [10.097, 2.01, 5.374], [8.414, 0.824, 9.03], [3.513, 9.353, 10.244], [9.487, 6.462, 3.877], [2.791, 5.134, 1.416], [3.281, 6.753, 10.283], [4.043, 0.273, 6.36], [7.671, 8.122, 7.936], [4.404, 6.474, 3.22], [5.211, 9.864, 8.43], [0.784, 0.32, 6.585], [3.425, 0.422, 3.803], [1.544, 10.07, 2.945], [10.349, 1.773, 10.499], [9.276, 3.958, 3.6], [0.998, 9.479, 0.445], [3.333, 8.826, 3.92], [6.138, 9.954, 0.144], [3.194, 4.096, 6.656], [2.798, 0.681, 0.774], [6.42, 7.891, 3.935], [4.225, 6.324, 5.795], [7.378, 4.188, 0.349], [0.743, 4.921, 2.854], [10.317, 8.495, 2.62], [2.029, 2.789, 10.218], [10.202, 7.155, 7.509], [4.164, 5.893, 8.345], [6.253, 3.123, 2.402], [1.586, 8.768, 7.469], [4.897, 8.219, 1.802], [4.346, 1.593, 8.746], [8.882, 10.183, 0.434], [10.03, 9.552, 8.362], [0.69, 6.297, 10.66], [9.793, 4.368, 6.243], [2.439, 2.78, 2.137], [0.393, 7.994, 5.196], [1.861, 2.556, 5.47], [1.841, 6.291, 6.857], [8.671, 8.977, 4.626]], "Si": [[6.234, 3.211, 4.001], [2.153, 6.406, 0.621], [0.828, 7.535, 6.708], [7.17, 9.335, 4.05], [9.887, 5.251, 2.86], [3.031, 2.283, 0.704], [7.421, 1.873, 8.325], [0.977, 8.909, 1.954], [5.962, 7.175, 2.552], [0.775, 10.111, 7.899], [9.191, 3.324, 5.08], [6.706, 1.39, 5.523], [6.429, 2.769, 0.789], [0.649, 1.912, 6.358], [0.875, 1.944, 9.423], [9.882, 8.003, 4.122], [7.146, 7.104, 9.15], [8.942, 0.973, 10.558], [7.693, 4.184, 9.282], [3.569, 7.836, 2.671], [9.25, 8.119, 8.435], [4.969, 0.511, 7.672], [2.233, 10.309, 10.485], [3.336, 5.685, 7.001], [7.374, 10.467, 1.064], [9.819, 5.944, 10.473], [9.796, 3.855, 7.85], [4.38, 5.407, 4.488], [2.213, 4.278, 2.688], [5.098, 9.193, 9.897], [4.628, 0.558, 4.847]]}}, "notes_on_the_results": {"known_limit": "Over the 6 cells of amorphous Si₈₇B₁₃ oxynitride with 28% N, 3 of the 28 B atoms have only two neighbours. The learned potential's fast quench often leaves such atoms, so boron's coordination here, and the properties that depend on it, needn't be a real glass's."}, "run_times": ["melt and quench on the learned potential PET-MAD-S 1.6 (with VASP's single points, to correct its pressure), 6 runs (97 to 100 atoms): 3,587 to 6,885 s each on 4 vCPUs (AMD EPYC).", "r²SCAN+rVV10 relaxation in VASP, 6 runs (97 to 100 atoms): 140 to 792 s each on 16 vCPUs (AMD EPYC, Intel Xeon).", "r²SCAN response to a field in VASP, 4 runs (97 to 100 atoms): 593 to 1,117 s each on 16 vCPUs (AMD EPYC, Intel Xeon).", "r²SCAN response to a field in VASP (again, by damped steps, as the Born charges had missed their sum rule), 2 runs (97 atoms): 839 to 983 s each on 16 vCPUs (AMD EPYC, Intel Xeon).", "r²SCAN+rVV10 force constants in VASP, 4 runs (97 to 100 atoms): 400 to 766 s each on 16 vCPUs (AMD EPYC).", "r²SCAN+rVV10 elastic constants in VASP, 6 runs (97 to 100 atoms): 524 to 1,467 s each on 16 vCPUs (AMD EPYC, Intel Xeon).", "HSE06 levels in VASP, 4 runs (97 to 100 atoms): 55 to 222 s each on 16 vCPUs (AMD EPYC, Intel Xeon).", "r²SCAN optical spectrum in VASP, 4 runs (97 to 100 atoms): 308 to 654 s each on 16 vCPUs (AMD EPYC, Intel Xeon)."]}